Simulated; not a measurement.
{"formula": "Li2AgSbSe4", "space_group": "I-4", "property": "relaxed structure and formation energy", "method": {"name": "r²SCAN+rVV10", "program": "dft"}, "notes": ["A learned potential took the relaxation's first steps, and DFT finished it. No distortion of lower symmetry was looked for, except any that an order of spins or orbitals brings, so the crystal may be unstable against one.", "The values with spin–orbit coupling rest on a further run, with no atom moved. All the others leave it out.", "The hull is built from a list of measured and predicted phases of these elements, in the same method. Most of those were relaxed by a learned potential and then loosely by DFT, which in a few left the potential's cell as it was.", "In our tests the cohesive energies of 22 transition metals missed by 0.4 eV per atom on average, and a compound carries its elements' errors in proportion.", "A label such as Li1 counts that element's sites, in the structure's order.", "The formation energy is relative to bcc Li, fcc Ag, rhombohedral Sb and trigonal Se.", "Our list of phases has no other structure of this formula, so none was compared.", "r²SCAN+rVV10 puts Cu's and Ag's filled d levels too high, so such a compound's gap is typically 0.6 to 1.1 eV too narrow, and can close."], "structure": {"cell": {"a": 5.943, "c": 11.628}, "sites": [["Li", "2a", 0, 0, 0], ["Li", "2c", 0, 0.5, 0.25], ["Ag", "2b", 0, 0, 0.5], ["Sb", "2d", 0, 0.5, 0.75], ["Se", "8g", 0.2352, 0.2485, 0.8741]], "relaxed_in": "r²SCAN+rVV10", "before_relaxation": {"source": "a calculated one from the Alexandria database", "space_group": "I-4", "cell": {"a": 6.028, "c": 11.857}, "sites": [["Li", "2a", 0, 0, 0], ["Li", "2c", 0, 0.5, 0.25], ["Ag", "2b", 0, 0, 0.5], ["Sb", "2d", 0, 0.5, 0.75], ["Se", "8g", 0.2359, 0.2503, 0.8742]]}}, "values": {"formation_energy_eV_per_atom": -0.619, "energy_above_hull_meV_per_atom": 36, "cohesive_energy_eV_per_atom": 3.12, "band_gap_eV": 1.17, "gap_is_direct": true, "least_direct_gap_eV": 1.17, "density_g_per_cm3": 4.52, "volume_Å3_per_atom": 25.66, "magnetic_order": "none", "formation_energy_with_spin_orbit_eV_per_atom": -0.617, "band_gap_with_spin_orbit_eV": 1.09, "least_direct_gap_with_spin_orbit_eV": 1.09, "dimensions_of_bonding": 3, "is_polar": false, "nearest_neighbours_Å": {"Sb–Se": 2.5, "Li–Se": 2.51, "Ag–Se": 2.62}, "neighbours": {"Li1": "4 Se at 2.51 Å [LiSe₄ tetrahedron]", "Li2": "4 Se at 2.60 Å [LiSe₄ tetrahedron]", "Ag": "4 Se at 2.62 Å [AgSe₄ tetrahedron]", "Sb": "4 Se at 2.50 Å [SbSe₄ tetrahedron]", "Se": "1 Sb at 2.50 Å, 2 Li at 2.51 and 2.60 Å and 1 Ag at 2.62 Å"}, "lowest_mixture_of_other_formulas": [{"formula": "LiSbSe2", "space_group": "C2/c", "share_of_atoms": 0.5, "formation_energy_eV_per_atom": -0.719, "structure_is_by_analogy": true}, {"formula": "AgSe2", "space_group": "Pa-3", "share_of_atoms": 0.25, "formation_energy_eV_per_atom": -0.088, "structure_is_by_analogy": true}, {"formula": "Li2Se", "space_group": "Fm-3m", "share_of_atoms": 0.188, "formation_energy_eV_per_atom": -1.42, "structure_is_from": "the Materials Project"}, {"formula": "Ag2Se", "space_group": "P2_12_12_1", "share_of_atoms": 0.062, "formation_energy_eV_per_atom": -0.125, "structure_is_from": "the Materials Project"}], "energy_above_that_mixture_meV_per_atom": 36}, "notes_on_the_results": {"notes": ["Through its 4 Se, each Li shares corners with 4 Li (Li–Se–Li 109°), 4 Ag and 4 Sb. Through its 4 Se, Ag shares corners with 8 Li and 4 Sb. Through its 4 Se, Sb shares corners with 8 Li and 4 Ag.", "No moments survive from a start with parallel spins.", "The band gap is direct, at Γ."], "on_the_method": {"known_error": "On compounds with a large volume per atom in our tests, it missed measured formation enthalpies by 0.06 eV per atom and volumes by 1.7% on average. Its competing phases and elements may have used any of our builds. Put on one zero, their energies agreed within 0.13 meV per atom in nine of ten, but about one magnetic run in fifty ended in another state."}}, "run_times": {"relaxation_and_ground_state": ["The learned potential PET-MAD, first guess at the structure, which DFT may not use (8 atoms): 14 s on 4 vCPUs (AMD EPYC).", "r²SCAN+rVV10 single point, 3 runs (8 atoms): from 10 s (32 k-points) to 22 s (200 k-points) on 4 vCPUs (Intel Xeon), summing to 50 s.", "r²SCAN+rVV10 relaxation (8 atoms, 4×4×4 k-mesh, 5 steps): 24 s on 4 vCPUs (Intel Xeon).", "r²SCAN+rVV10 single point with band energies, 2 runs (8 atoms, 4×4×4 k-mesh): 11 s (bands at 3 k-points) and 22 s (bands at 62 k-points) on 4 vCPUs (Intel Xeon).", "r²SCAN+rVV10+SOC single point with band energies (8 atoms, 32 k-points, bands at 8 k-points): 7 s on 16 vCPUs (Intel Xeon).", "Together these used 9.9 vCPU-minutes."]}}